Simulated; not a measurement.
{"formula": "Na4MnPu3Se8", "space_group": "R-3m", "property": "plasma frequency and Fermi velocity", "method": {"name": "r²SCAN+rVV10", "program": "The DFT code and BoltzTraP2 26.3.1", "known_error": "In our tests on 28 metals, its plasma frequencies missed the measured ones by 13% in the median and were mostly too high, most of all in the magnets Fe and FeSn, at 1.7 and 2.6 times the measured."}, "notes": ["BoltzTraP2 interpolated the bands from 146 irreducible k-points. The sums over the Fermi surface are at 300 K, without spin–orbit coupling. The plasma frequency is Drude's, unscreened. All electrons are taken to have one mean free path λ, which isn't calculated. Correlations that make electrons heavier are left out.", "In reality an actinide's 5f bands are much changed by spin–orbit coupling and by correlation, which are left out, so these figures are only a rough guide wherever those bands reach the Fermi level.", "These are the figures of the magnetic order that is given, and can change much with that order.", "The remaining notes are on the crystal's structure and ground state.", "A partly filled 5f shell has several states in r²SCAN, and a calculation can end in one that is up to 0.1 eV per atom above the lowest, with another gap and another ranking of the magnetic orders.", "Without a U, r²SCAN+rVV10 can turn an insulating sulfide or selenide with moments into a metal, as r²SCAN did GaV₄S₈ in our tests, though most such metals had no gap in HSE06 either.", "r²SCAN+rVV10 can give a metal moments that are too large, or that the real one lacks, and can choose the wrong order."], "caution": "Some of these results are doubtful; see the notes after them.", "values": {"plasma_frequency_eV": 0.29, "rms_fermi_velocity_1e5_m_per_s": 0.37, "resistivity_times_mean_free_path_1e-16_ohm_m2": 288, "lowest_plasma_frequency_eV": 0.04, "highest_plasma_frequency_eV": 0.36, "resistivity_times_mean_free_path_along_best_axis_1e-16_ohm_m2": 197, "resistivity_times_mean_free_path_along_worst_axis_1e-16_ohm_m2": null, "spin_polarisation_of_current_percent": 100}, "structure": {"cell": {"a": 8.254, "c": 20.451}, "sites": [["Na", "3a", 0, 0, 0], ["Na", "9e", 0.5, 0, 0], ["Mn", "3b", 0, 0, 0.5], ["Pu", "9d", 0.5, 0, 0.5], ["Se", "6c", 0, 0, 0.2467], ["Se", "18h", 0.1615, 0.8385, 0.5758]], "relaxed_in": "r²SCAN+rVV10", "starting_structure": "a calculated one from the Alexandria database"}, "ground_state": {"method": "r²SCAN+rVV10", "program": "dft", "energy_above_hull_meV_per_atom": 5, "magnetic_order": "ferromagnetic", "kind_of_order_is_decided_in_this_method": false}, "notes_on_the_results": {"notes": ["The plasma frequency is 0.36 eV in the ab plane and 0.04 along c, with a root mean square of 0.29.", "The resistivity times λ is 197 × 10⁻¹⁶ Ω m² in the ab plane and 4200 along c, with a harmonic mean of 288. A product of over 999 isn't given as a value, since it is only rough, and the k-mesh's noise can make it far too low.", "The mean plasma frequency is 0.29 eV for the majority spin and 0.00 eV for the minority spin, which add in squares. In these sums the two spins have 0.60 and 0.00 states per eV and atom. With one relaxation time, the current's spin polarisation is 100%, in favour of the majority spin.", "A plasma frequency under 0.2 eV may be mostly the k-mesh's noise.", "The remaining notes are on the crystal's structure and ground state.", "The ground state's moments on plutonium are the spins alone, without the orbital moments that spin–orbit coupling brings. The real moments on plutonium, and their order, may be quite different, or they may vanish.", "The magnetic order is undecided, since the lowest states are too close to rank with confidence.", "The ground state's Fermi level lies less than 0.1 eV below a gap of about 0.4 eV, with 1 hole between them for every 16 atoms. r²SCAN puts the filled 5f levels of plutonium too high and the empty ones too low, which can close a gap, and then makes its magnetic order unreliable."]}, "run_times": {"this_property": ["r²SCAN+rVV10 single point with band energies, 5 runs (16 atoms, 8×8×8 k-mesh, spin-polarised): from 4.8 min (bands at 320 k-points) to 6.0 min (bands at 32 k-points) on 16 vCPUs, summing to 27 min.", "BoltzTraP2, band interpolation and Boltzmann transport, 3 runs (16 atoms, 9 bands): from 3 s (32 irreducible k-points) to 6 s (146 irreducible k-points) on 4 vCPUs (Intel Xeon), summing to 12 s.", "Together these used 7.1 vCPU-hours."]}}